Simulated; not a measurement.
{"formula": "Mn3AlC", "space_group": "Pm-3m", "property": "magnetocrystalline anisotropy and orbital moments", "method": {"name": "r²SCAN with spin–orbit coupling, in the projected form, by second variation, summed by tetrahedra, without the spins' canting", "program": "dft", "known_error": "On 20 ferromagnetic metals in our tests, given their measured structures and orders, it had the measured easy direction for 16 and the anisotropy constant within a factor of two for 10, but another order can reverse its sign. r²SCAN has no unique form for spins that can tilt. On 60 random magnets with small cells, in the DFT code but with smearing, older PAW data and coarser k-meshes, the spin–orbit part in its multicollinear form, which we trust less, differed from the projected form's by a median of 21%, and had the other sign for 6."}, "notes": ["The anisotropy is for 0 K, and includes the dipolar energy. We haven't tested the orbital moments against measurements.", "The remaining notes are on the crystal's structure and ground state.", "A non-collinear magnetic order, of which none was calculated, may be lower.", "r²SCAN can give a metal moments that are too large, or that the real one lacks, and can choose the wrong order."], "caution": "The crystal's structure or ground state is in some doubt; see the notes after the results.", "values": {"anisotropy_constant_MJ_per_m3": -1.4, "anisotropy_energy_meV_per_magnetic_atom": -0.18, "easy_plane_at_right_angles_to": "c", "direction_is_clear_of_the_k_point_error": true, "orbital_moments_μB": {"spins along c": {"Mn": 0.007, "Al": -0.002, "C": -0.003}, "spins along a": {"Mn": 0.011, "Al": -0.001, "C": 0.0}}}, "structure": {"cell": {"a": 3.957}, "sites": [["Mn", "3c", 0, 0.5, 0.5], ["Al", "1a", 0, 0, 0], ["C", "1b", 0.5, 0.5, 0.5]], "relaxed_in": "r²SCAN", "starting_structure": "a calculated one from the Materials Project"}, "ground_state": {"method": "r²SCAN", "program": "dft", "energy_above_hull_meV_per_atom": 0, "magnetic_order": "antiferromagnetic", "kind_of_order_is_decided_in_this_method": false}, "notes_on_the_results": {"notes": ["In the calculated order, spins are opposed in 1/3 of the Mn–Mn pairs at 2.80 Å and in 1/3 at 3.96 Å. The real crystal's pattern can be another.", "Spin–orbit coupling is added to the collinear state by second variation. In r²SCAN the spin moments within atomic spheres are Mn ±2.97 and ±2.58; Al ±0.07; C ±0.11 μB.", "The spins lie in the plane at right angles to c. Along c they cost 0.180 meV per magnetic atom more, so K = −1.40 MJ/m³, to within about 0.01 from the k-points and how they are summed. The order has less symmetry than the crystal, and this is for the domain whose spins are reversed by the shortest step along c and kept by that along a.", "In meV per magnetic atom, the energy along a less that along c is made of −0.054 from spin–orbit coupling in second variation with smearing, +0.000 from removing the smearing and −0.127 from the dipolar fields between the atoms (without a sample's shape). Half the change in each element's spin–orbit energy is Mn −0.053, Al +0.000, C +0.000. That splits what two elements cause together equally between them, and would add up to the first part if second order were exact.", "Orbital moments are means over a site's atoms, projected on orthogonalised (Löwdin) atomic orbitals, in second variation, and positive where parallel to the atom's spin.", "The dipolar part is summed over the spin density of the run without spin–orbit coupling. It leaves out each atom's field on itself, taking an atom to be all the points that lie nearest to it. With touching spheres as the atoms, it would be −0.126 meV per magnetic atom, in place of −0.127.", "In its projected form, r²SCAN sees the spin density only along the direction that is being tested, so a tilt of the spins away from that direction has no exchange field. Symmetry lets the spins cant when they lie along some of these directions. The projected form leaves out the energy of that canting, which can exceed the whole anisotropy, and reverse its sign.", "The finest k-mesh has 3,456 points. The directions' energies are summed on it by tetrahedra, which have no smearing but converge more slowly with the k-mesh. The density, the spin and orbital moments and the elements' shares have a Gaussian smearing of 0.1 eV. The PAW data and the cutoff, of 528 eV, are the defaults of the DFT code.", "The remaining notes are on the crystal's structure and ground state.", "In its magnetic order, a distortion strains the crystal by up to 1.8% and shifts atoms by up to 0.03 Å, which is averaged out in the structure that is given."]}, "run_times": {"this_property": ["r²SCAN single point (10 atoms, 432 k-points, spin-polarised): 46 s on 4 vCPUs (Intel Xeon).", "NumPy and SciPy, dipolar sum over the spin density: 5 s on 4 vCPUs (Intel Xeon).", "r²SCAN single point with force-theorem magnetic anisotropy, continued from the converged state (10 atoms, 432 k-points, 3,456-point k-mesh for the non-self-consistent bands, spin-polarised): 6.9 min on 4 vCPUs (Intel Xeon).", "Together these used 31 vCPU-minutes."]}}